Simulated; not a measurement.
{"formula": "Ga2AlAsSe3", "space_group": "Cm", "property": "large polarons", "method": {"name": "r²SCAN+rVV10, by Fröhlich's model and Feynman's solution of it, from the band masses, the Born charges and the vibrations at Γ, with the response to a field in r²SCAN", "program": "dft", "known_error": "In our tests on six simple semiconductors and halides, the electrons' coupling lay within 20% of the value that follows from measurements in five (listed by Devreese, arXiv:cond-mat/0004497) and was half of it in CuCl (whose measured phonon we took from memory), and holes, edges of d or f bands and compounds of Pb, Bi or Po weren't tested."}, "notes": ["Spin–orbit coupling is left out. Where an edge is made of the levels of As or Se, other than s levels, it can change that carrier's mass severalfold, and the other values change with the mass.", "Masses are in electron masses, at the polar phonons' energy from each band edge, and α is the Fröhlich coupling. The model leaves out short-range forces, which can trap a carrier whatever its α.", "Here k is in the reciprocal vectors of the cell that is given."], "caution": "Some of these results are doubtful; see the notes after them.", "structure": {"cell": {"a": 13.002, "b": 3.873, "c": 6.789, "beta": 99.18}, "sites": [["Ga", "2a", 0, 0, 0], ["Ga", "2a", 0.4921, 0, 0.5077], ["Al", "2a", 0.2289, 0, 0.7672], ["As", "2a", 0.4212, 0, 0.8173], ["Se", "2a", 0.1817, 0, 0.0811], ["Se", "2a", 0.681, 0, 0.548], ["Se", "2a", 0.9214, 0, 0.3102]], "relaxed_in": "r²SCAN+rVV10", "starting_structure": "a calculated one, made by putting other elements into a structure from the Materials Project or the Crystallography Open Database and relaxing it with the learned potential PET-OMat"}, "values": {"electron_frohlich_coupling": 0.327, "electron_polaron_binding_meV": 9.5, "electron_polaron_mass_m_e": 0.15, "hole_frohlich_coupling": 0.874, "hole_polaron_binding_meV": 26, "hole_polaron_mass_m_e": 0.96, "mean_longitudinal_polar_phonon_meV": 29}, "ground_state": {"method": "r²SCAN+rVV10", "program": "dft", "energy_above_hull_meV_per_atom": 28, "magnetic_order": "none"}, "notes_on_the_results": {"notes": ["ε∞ is 7.32 and ε₀ is 10.2, and 1/ε∞ − 1/ε₀, as a mean over directions, is 0.0383. The longitudinal polar modes that screen most lie between 8 and 45 meV. One mean stands for them only roughly.", "Electrons, at Γ: the conductivity mass is 0.14, and α uses ⟨√m⟩² = 0.14. Summed over the polar modes, α is 0.33, and with a mean phonon of 29 meV the length √(ħ/2mω) is 30.4 Å. The polaron is bound by 9.5 meV, and its mass is 0.15.", "Holes, at a point near k = (0.88, 0, −0.17): the conductivity mass is 0.74, and α uses ⟨√m⟩² = 1.1. Summed over the polar modes, α is 0.87, and with a mean phonon of 30 meV the length √(ħ/2mω) is 10.6 Å. The polaron is bound by 26.4 meV, and its mass is 0.96. With the band's anisotropy, the coupling is taken to add to the polaron's mass as α = 1.42 would in a round band. By direction and band, the masses run from about 0.29 to 6.5 or more, so one mass stands for them only roughly.", "With so narrow a calculated gap, ε∞ and a light band's mass can be far off, and the polarons' values with them.", "The remaining notes are on the crystal's structure and ground state.", "At its size, the gap in r²SCAN+rVV10 is typically 20 to 40% too narrow, by our tests, and can be under half the real one."]}, "run_times": {"this_property": ["r²SCAN+rVV10 finite-difference Γ-point phonons with their ground state (7 atoms, 128 k-points): 87 s on 16 vCPUs (AMD EPYC).", "r²SCAN DFPT permittivity and Born charges with their ground state (7 atoms, 128 k-points, 363-point k-mesh for the density and further k-points of its own for the field's response): 92 s on 16 vCPUs (AMD EPYC).", "r²SCAN+rVV10 single point with band energies, 2 runs (7 atoms, 128 k-points): 12 s (bands at 105 k-points) and 12 s (bands at 197 k-points) on 16 vCPUs (AMD EPYC).", "r²SCAN+rVV10 single point with band energies, 2 runs (7 atoms, 128 k-points): 11 s (bands at 1 k-point) and 12 s (bands at 5 k-points) on 4 vCPUs (AMD EPYC).", "Together these used 56 vCPU-minutes."]}}